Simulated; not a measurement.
{"formula": "Li2ScGaCl6", "space_group": "R3", "property": "refractive index and optical absorption", "method": {"name": "r²SCAN by independent particles, moved to HSE06's gap, without excitons, local fields, phonons or spin–orbit coupling", "program": "dft", "known_error": "In our tests on 54 crystals with direct gaps over 1.2 eV, it missed the refractive index measured below the gap by 3% on average, while Abbe numbers were about a quarter too high, and absorption near the edge was often only half the measured."}, "notes": ["The onsets share the error of HSE06's gap. In our tests on 31 oxides and halides of Zn, Cd, Ga, In, Ge, Sn or Sb, HSE06's gap was nearly always narrower than the measured one, by 0.55 eV on average.", "Coordinates of k are in the reciprocal axes of the conventional cell.", "The remaining notes are on the crystal's structure and ground state.", "The gap of a halide in r²SCAN is typically 25 to 35% too narrow, by our tests."], "values": {"refractive_index_at_long_wavelengths": 1.87, "electronic_permittivity": 3.5, "refractive_index_at_589_nm": 1.93, "birefringence_at_long_wavelengths": 0.008, "birefringence_at_589_nm": 0.005, "abbe_number": 20, "onset_of_direct_absorption_at_1_per_μm_eV": 4.02, "onset_above_band_gap_eV": 0.12, "onset_of_direct_absorption_at_10_per_μm_eV": 4.03, "direct_absorption_at_589_nm_per_μm": 0, "efficiency_of_an_ideal_solar_cell_0.5_μm_thick_by_direct_absorption_percent": 0.0}, "structure": {"cell": {"a": 6.598, "c": 18.259}, "sites": [["Li", "3a", 0, 0, 0], ["Li", "3a", 0, 0, 0.485], ["Sc", "3a", 0, 0, 0.6803], ["Ga", "3a", 0, 0, 0.2003], ["Cl", "9b", 0.0103, 0.3398, 0.4169], ["Cl", "9b", 0.0148, 0.6095, 0.26]], "relaxed_in": "r²SCAN", "starting_structure": "a calculated one from the Alexandria database"}, "ground_state": {"method": "r²SCAN", "program": "dft", "energy_above_hull_meV_per_atom": 68, "magnetic_order": "none"}, "notes_on_the_results": {"notes": ["Every transition is moved up by 0.91 eV, which makes the least direct gap 4.02 eV, as in HSE06. The band gap in HSE06 is 3.90 eV, and without phonons nothing is absorbed between the two.", "The transition across r²SCAN's least direct gap, at a point near k = (0, 0, 1.3), is weak: its Kane energy 2|p|²/m is 0.44 eV, as a mean over polarisations (0.67 across c and 0.00 along c). The first transition at that point whose mean Kane energy is 1 eV or more lies 1.41 eV higher. But absorption is strong just above that gap, so the transition across the least direct gap doesn't describe the edge.", "Up to 11 eV, the mean ε₂, smoothed by 0.1 eV, has peaks of 3.6 at 4.2 eV, 4.3 at 6.5 eV and 4.1 at 8.1 eV."]}, "run_times": {"this_property": ["HSE06 single point with band energies (10 atoms, 25 k-points, bands at 6 k-points): 20 s on 16 vCPUs (Intel Xeon).", "r²SCAN single point with independent-particle optics (10 atoms, 98 k-points, 85 bands, k·p interpolation between the k-points): 59 s on 4 vCPUs (Intel Xeon).", "r²SCAN single point with independent-particle optics (10 atoms, 98 k-points, 1 k-point for the optics, 25 empty bands): 30 s on 4 vCPUs (Intel Xeon).", "Together these used 11 vCPU-minutes."]}}